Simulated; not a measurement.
{"formula": "Sr3Al3Ge2SbO14", "space_group": "P321", "property": "lattice thermal conductivity", "of": {"temperature_K": 300}, "method": {"name": "the phonons' Boltzmann equation with three-phonon, four-phonon and isotope scattering, and wave-like tunnelling between branches, on forces from r²SCAN", "program": "The DFT code, phono3py 4.13 and FourPhonon 1.3, with our own scripts for the force constants", "known_error": "In our test of r²SCAN near 300 K on 44 crystals that are bonded in three dimensions, it lay typically 13% above single crystals' measured values and 50% above polycrystals', and one in ten was off by a factor of 2."}, "notes": ["The crystal is taken as perfectly ordered, and any mixing of its elements on one kind of site, as in a solid solution, would usually lower the conductivity, and greatly if their masses differ widely.", "The conductivity is a mean over directions, for the perfect lattice as it is at 0 K, whether or not that survives to this temperature.", "The force constants were fitted to the forces in 62 randomly displaced supercells, with Born charges found by perturbation theory with r²SCAN.", "The strongest bonds set the cubic forces' share, which says little of a loosely held atom.", "The carriers' medians are weighted by the heat that each mode carries, and that of the free path needn't be the product of the other two. These medians follow whichever modes still carry the heat, so more scattering can raise them.", "Branches are counted from the lowest at each wavevector.", "The phonons' mesh has 225 wavevectors, and a listed mode's share of the heat is that of all its equivalent wavevectors together. The modes nearest Γ also stand for the longer waves that the mesh misses, so their shares, and those of the lowest frequencies, depend on the mesh. The four-phonon rates are sampled at random, so the lifetime and share of a mode that is scattered mostly that way can be far off.", "Tunnelling between branches is in the conductivity, and is left out of the shares of the heat and of the medians.", "The grains' walls are taken to scatter every phonon. The values by axis within one grain have the bulk crystal's tunnelling.", "An element's sites are numbered in the order in which the structure lists them.", "Wavevectors q are in the reciprocal axes of the conventional cell.", "The values leave out spin–orbit coupling.", "The remaining notes are on the crystal's structure and ground state.", "The gap in r²SCAN is typically 20 to 30% too narrow, by our tests."], "structure": {"cell": {"a": 8.311, "c": 5.051}, "sites": [["Sr", "3e", 0.4259, 0, 0], ["Al", "3f", 0.7512, 0, 0.5], ["Ge", "2d", "1/3", "2/3", 0.4771], ["Sb", "1a", 0, 0, 0], ["O", "2d", "1/3", "2/3", 0.8167], ["O", "6g", 0.0968, 0.2195, 0.7633], ["O", "6g", 0.1586, 0.6998, 0.334]], "relaxed_in": "r²SCAN", "starting_structure": "a calculated one from the Materials Cloud three-dimensional crystals database, as copied in the data set Massive Atomic Diversity"}, "values": {"conductivity_W_per_m_K": 2.3, "conductivity_by_axis_W_per_m_K": {"a": 2.0, "b": 2.0, "c": 2.8}, "isotopically_pure_conductivity_W_per_m_K": 2.3, "conductivity_in_100_nm_grains_W_per_m_K": 2.0, "conductivity_by_axis_within_one_100_nm_grain_W_per_m_K": {"a": 1.8, "b": 1.8, "c": 2.4}, "frequency_below_which_heat_is_carried_in_100_nm_grains_cm-1": {"50%": 75, "90%": 316}, "percent_of_heat_by_the_lowest_three_branches_in_100_nm_grains": 53, "lattice_thermal_diffusivity_mm2_per_s": 1.0, "isochoric_heat_capacity_MJ_per_m3_K": 2.28, "heat_carriers": {"median_free_path_nm": 11, "median_speed_km_per_s": 2.7, "median_lifetime_ps": 4.0, "percent_of_heat_capacity_that_carries_half_the_heat": 1.0}, "frequency_below_which_heat_is_carried_cm-1": {"50%": 61, "90%": 290}, "percent_of_heat_by_frequency_cm-1": {"0 to 50": 34, "50 to 100": 35, "100 to 150": 10, "150 to 200": 4, "200 to 250": 3, "250 to 300": 4, "300 to 350": 3, "350 to 400": 2, "over 400": 5}, "percent_of_heat_by_branch": {"1": 24, "2": 31, "3": 5, "4": 5, "5": 4, "6": 1, "7 to 69": 30}, "modes_that_carry_the_most_heat": [{"branch": 2, "at": "q = (1/5, 0, 0)", "equivalent_wavevectors": 6, "frequency_cm-1": 33, "speed_km_per_s": 3.4, "lifetime_ps": 16, "percent_of_heat": 7.1}, {"branch": 1, "at": "q = (1/5, 0, 0)", "equivalent_wavevectors": 6, "frequency_cm-1": 29, "speed_km_per_s": 3.0, "lifetime_ps": 18, "percent_of_heat": 6.3}, {"branch": 2, "at": "q = (1/5, 1/5, 1/9)", "equivalent_wavevectors": 12, "frequency_cm-1": 59, "speed_km_per_s": 3.0, "lifetime_ps": 8.7, "percent_of_heat": 4.1}, {"branch": 1, "at": "q = (0, 1/5, 1/9)", "equivalent_wavevectors": 6, "frequency_cm-1": 35, "speed_km_per_s": 2.8, "lifetime_ps": 14, "percent_of_heat": 3.5}, {"branch": 2, "at": "q = (0, 0, 1/9)", "equivalent_wavevectors": 2, "frequency_cm-1": 27, "speed_km_per_s": 3.6, "lifetime_ps": 25, "percent_of_heat": 3.4}, {"branch": 1, "at": "q = (1/5, 0, 1/9)", "equivalent_wavevectors": 6, "frequency_cm-1": 38, "speed_km_per_s": 3.0, "lifetime_ps": 12, "percent_of_heat": 3.4}, {"branch": 2, "at": "q = (1/5, 0, 1/9)", "equivalent_wavevectors": 6, "frequency_cm-1": 42, "speed_km_per_s": 3.4, "lifetime_ps": 9.2, "percent_of_heat": 3.3}, {"branch": 1, "at": "q = (0, 0, 1/9)", "equivalent_wavevectors": 2, "frequency_cm-1": 27, "speed_km_per_s": 3.5, "lifetime_ps": 24, "percent_of_heat": 3.2}], "heat_capacity_weighted_anharmonic_linewidth_percent_of_frequency": 2.3, "cubic_forces_at_classical_thermal_displacements_percent_of_harmonic": 15, "four_phonon_percent_of_heat_carrying_phonons_scattering": 17, "tunnelling_percent_of_conductivity": 22}, "ground_state": {"method": "r²SCAN", "program": "dft", "energy_above_hull_meV_per_atom": 0, "magnetic_order": "none"}, "notes_on_the_results": {"notes": ["The conductivity would be 28% higher without four-phonon scattering, and unchanged in the relaxation-time approximation.", "Our own correction for the longest sound waves, which phono3py's mesh samples poorly, gives 12% of the conductivity.", "Tunnelling isn't calculated again for the mean values without four-phonon scattering, with one isotope of each element and in grains, but is held at 0.50 W/(m K).", "By the fitted force constants, the lowest optical mode at Γ is 63 cm⁻¹, with 70% of its kinetic energy on O (68% on O3) and 23% on Sr; and the lowest mode of the waves that double the cell, at M, is 64 cm⁻¹, moving the atoms mostly perpendicular to c, with 33% of its kinetic energy on Sr, 25% on O (14% on O2), 23% on Sb and 12% on Ge.", "A separate calculation of its harmonic spectrum, by frozen waves, found no imaginary mode at its own wavevectors."]}, "run_times": {"this_property": ["Drawing of randomly displaced supercells: 2 s on 4 vCPUs (Intel Xeon).", "r²SCAN single point, 56 runs: from 10 s (115 atoms, 2 k-points) to 38 s (115 atoms, 2×2×2 k-mesh) on 16 vCPUs (AMD EPYC), summing to 15 min.", "r²SCAN single point, 10 runs: from 22 s to 29 s (both of those: 69 atoms, 4 k-points) on 4 vCPUs (AMD EPYC), summing to 4.3 min.", "r²SCAN DFPT permittivity and Born charges with their ground state (23 atoms, 36 k-points, further k-points of its own for the field's response): 24 s on 16 vCPUs (AMD EPYC).", "phono3py and FourPhonon, phonon Boltzmann transport with three-phonon scattering and randomly sampled four-phonon processes, after a fit of force constants to given forces (23 atoms, 225 three-phonon q-points): 3.0 min on 16 vCPUs (AMD EPYC).", "Together these used 5.1 vCPU-hours."]}}